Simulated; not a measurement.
{"formula": "La2Mg4RuPt", "space_group": "Amm2", "property": "Mössbauer parameters", "of": {"nucleus": "99Ru"}, "method": {"name": "r²SCAN", "program": "dft", "known_error": "In our tests its isomer shifts missed 11 measured ones by 0.06 mm/s on average, of a range of 1.9."}, "notes": ["The parameters are for atoms at rest. Velocities are for the γ ray of 89.4 keV. The coupling is eQVzz, for the excited level's tabulated quadrupole moment Q of +231 mb (Stone, IAEA, INDC(NDS)-0833, 2021).", "The isomer shift is against Ru metal, from the density at the nucleus by a straight line that is fitted to the measured shifts of 11 sites. Four of those are complex ions, which we calculated in salts of our own choice. We haven't compared this nucleus's calculated couplings with measured ones.", "Spin–orbit coupling is left out, which can move the gradients at and beside Pt. In our tests it moved some heavy elements' by next to nothing, and Bi's in Bi₂Se₃ by over half."], "caution": "The crystal's structure or ground state is in some doubt; see the notes after the results.", "structure": {"cell": {"a": 8.119, "b": 4.46, "c": 10.342}, "sites": [["La", "2a", 0, 0, 0], ["La", "2b", 0.5, 0, 0.1029], ["Mg", "4c", 0.1953, 0, 0.7019], ["Mg", "4c", 0.3015, 0, 0.383], ["Ru", "2a", 0, 0, 0.2312], ["Pt", "2b", 0.5, 0, 0.8222]], "relaxed_in": "r²SCAN", "starting_structure": "a calculated one from the Open Quantum Materials Database"}, "values": {"sites": {"Ru": {"isomer_shift_mm_per_s": -0.27, "quadrupole_coupling_mm_per_s": 0.96, "Vzz_1e21_V_per_m2": 12.4, "asymmetry": 0.52, "Vzz_axis": "along c (towards a neighbouring La)"}}}, "ground_state": {"method": "r²SCAN", "program": "dft", "energy_above_hull_meV_per_atom": 18, "magnetic_order": "none"}, "notes_on_the_results": {"notes": ["By Löwdin's projections, Ru's d orbitals hold 7.91 electrons, and dxy + dx²−y² − (dxz + dyz)/2 − dz² is +0.23, with z along the axis of Vzz. These counts move charge from anions to cations, so they compare only between sites with like neighbours, and to about 0.03 electron. A positive imbalance makes Vzz more positive, but uneven p orbitals, which aren't counted, often outweigh it.", "The remaining notes are on the crystal's structure and ground state.", "The crystal's relaxation moved far from the starting structure."]}, "run_times": {"this_property": ["r²SCAN single point with electric field gradients, 2 runs (8 atoms): 20 s (1,024 k-points) and 36 s (2,160 k-points) on 16 vCPUs (AMD EPYC).", "r²SCAN single point (8 atoms, 480 k-points): 46 s on 4 vCPUs (AMD EPYC).", "Together these used 18 vCPU-minutes."]}}